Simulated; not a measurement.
{"formula": "Ag2In2GeS6", "space_group": "Cc", "property": "orbital make-up of the electronic states", "method": {"name": "r²SCAN, with Löwdin's projections of the states", "program": "our DFT code", "known_error": "In our tests on 61 crystals, our DFT code and VASP agreed within 0.05 eV on a centre and 1 point on a share nine times in ten, but another choice of orbitals often changes a share by 10 to 60% of itself, and typically moves a centre by 0.1 eV, or by 0.3 for an early metal's d and 0.7 for a metal's p."}, "notes": ["Our DFT code projects the states on free atoms' orbitals, made orthogonal by Löwdin's method, and our own script averages over energy, so counts and shares are approximate.", "A shell's centre is the mean energy of the middle 80% of its filled states, over all its element's atoms, and its marks are the means around their 10% and 90% points. Its count includes its share of the bonds, so a formally empty shell has one too.", "Energies are from the valence-band top, and states are counted down to −12 eV, or −17 for In 5s, In 5p, Ge 4s, Ge 4p and S 3p. A shell may have gaps between its marks, so its centre is a mean and needn't be a level. Weight in a distant band can pull a mark far out, and the centre too.", "The shares of the highest filled and the lowest empty state are means over any states that are degenerate with them. Those within 0.3 eV can differ, since a flatter band nearby can outweigh that state.", "These states are calculated without spin–orbit coupling, which would split In 5p.", "The remaining notes are on the crystal's structure and ground state.", "r²SCAN puts Cu's and Ag's filled d levels too high, so such a compound's gap is typically 0.6 to 1.1 eV too narrow, and can close."], "caution": "Some of these results are doubtful; see the notes after them.", "structure": {"cell": {"a": 12.338, "b": 7.255, "c": 12.313, "beta": 109.51}, "sites": [["Ag", "4a", 0, 0.0888, 0], ["Ag", "4a", 0.1991, 0.2845, 0.6499], ["In", "4a", 0.0192, 0.4062, 0.3017], ["In", "4a", 0.3398, 0.0652, 0.9984], ["Ge", "4a", 0.2724, 0.235, 0.2431], ["S", "4a", 0.0085, 0.2613, 0.4812], ["S", "4a", 0.1985, 0.0065, 0.8007], ["S", "4a", 0.2005, 0.2579, 0.0542], ["S", "4a", 0.2207, 0.4841, 0.3175], ["S", "4a", 0.3929, 0.2243, 0.6142], ["S", "4a", 0.4608, 0.2405, 0.2961]], "relaxed_in": "r²SCAN", "starting_structure": "a calculated one from the Materials Project"}, "values": {"filled_shells": {"Ag 4d": {"electrons_per_atom": 9.9, "centre_eV": -2.57, "lower_mark_eV": -3.8, "upper_mark_eV": -0.9}, "In 5s": {"electrons_per_atom": 1.0, "centre_eV": -6.31, "lower_mark_eV": -13.0, "upper_mark_eV": -3.3}, "In 5p": {"electrons_per_atom": 1.5, "centre_eV": null, "lower_mark_eV": null, "upper_mark_eV": -1.5}, "Ge 4s": {"electrons_per_atom": 1.2, "centre_eV": -10.19, "lower_mark_eV": -14.6, "upper_mark_eV": -6.7}, "Ge 4p": {"electrons_per_atom": 2.2, "centre_eV": null, "lower_mark_eV": null, "upper_mark_eV": -2.5}, "S 3p": {"electrons_per_atom": 4.7, "centre_eV": -2.65, "lower_mark_eV": -5.3, "upper_mark_eV": -0.6}}, "shares_within_0.3_eV_of_the_valence_band_top_percent": {"S 3p": 70, "Ag 4d": 26, "In 5p": 1, "the rest": 3}, "shares_within_0.3_eV_of_the_conduction_band_bottom_percent": {"In 5s": 28, "S 3p": 23, "In 5p": 4, "Ge 4s": 2, "Ag 4d": 1, "the rest": 41}, "shares_of_the_highest_filled_state_percent": {"S 3p": 72, "Ag 4d": 25, "the rest": 2}, "shares_of_the_lowest_empty_state_percent": {"In 5s": 30, "S 3p": 17, "In 5p": 3, "Ag 4d": 1, "Ge 4s": 1, "the rest": 48}}, "ground_state": {"method": "r²SCAN", "program": "our DFT code", "energy_above_hull_meV_per_atom": 0, "magnetic_order": "none"}, "notes_on_the_results": {"notes": ["Part of In 5p lies far down, among the s bands, which pull its lower mark down to −13.1 eV, and can pull its centre too, which comes out at −5.84 eV, so neither is given as a value.", "Part of Ge 4p lies far down, among the s bands, which pull its lower mark down to −12.8 eV, and can pull its centre too, which comes out at −6.57 eV, so neither is given as a value.", "The rest of the states lies in shells that aren't named, such as most elements' outer s, or in no orbital, as between the atoms. At the conduction-band bottom it is so large that the named shells are a poor description. Most metals' empty p shells aren't projected on, so their neighbours' counts and shares take in part of that weight.", "The remaining notes are on the crystal's structure and ground state.", "Learned potentials relaxed some other structures of this formula and put them higher, and DFT didn't calculate them, so one may still be lower."]}, "run_times": {"this_property": ["Our DFT code, r²SCAN single point with density of states (22 atoms, 48 k-points, 405-point k-mesh for the density of states): 78 s on 16 vCPUs (AMD EPYC)."]}}